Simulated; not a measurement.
{"formula": "Ca3GeO", "space_group": "Pnma", "property": "core-level shift in X-ray photoemission", "of": {"line": "Ca 2p", "reference": "calcium, in space group 225"}, "method": {"name": "r²SCAN without spin–orbit coupling, with a core electron taken out of one atom in a supercell of 40 atoms, and the valence electrons relaxed (ΔSCF). Our own script subtracts the reference crystal's result", "program": "VASP 6.6.1, with our DFT code and pydefect 0.10.1 for a charged supercell's images", "known_error": "In our tests on 16 lines of oxides with a gap, 11 shifts were 0.4 to 1.5 eV above the measured ones, by 1.1 on average, and the others, which were Ti's and those of the narrow-gap Bi₂O₂Se, were up to 0.8 below them."}, "notes": ["The hole leaves the supercell charged. The screening part includes a correction of +0.17 eV for its periodic images, with the electrons' permittivity of 12.9 to 13.0 that our DFT code gives in r²SCAN.", "Counted from the valence band's top, as the known error's measurements of such crystals are too, a shift tells as much of that top as of the atom's charge. Counted from the Fermi level, as most spectra are, the line would lie higher by up to that top's real distance from the conduction band. The top is r²SCAN's, whose error differs between kinds of state, so a small shift between two crystals with unlike tops may be the functional's.", "The sites of Ca are numbered as the structure lists them, and a value without a site is the mean over its atoms.", "A positive shift is a higher binding energy than the reference's. The initial-state part is from the level's depth in the ground state, and the screening part is positive where the hole is screened less well than in the reference. Satellites, vibrations and surfaces are left out.", "The level's depth is from the crystal's own cell, and the screening part from two runs of the supercell with the same settings, with the hole and without. There the hole's atom is a species of its own, and the others may have softer PAW files.", "The reference was calculated at its measured structure."], "caution": "The crystal's structure or ground state is in some doubt; see the notes after the results.", "values": {"binding_energy_from_the_valence_band_top_eV": 345.9, "binding_energy_shift_eV": -0.3, "initial_state_part_eV": -1.14, "screening_part_eV": 0.84, "binding_energy_from_the_valence_band_top_by_site_eV": {"Ca1": 345.91, "Ca2": 345.9}, "binding_energy_shift_by_site_eV": {"Ca1": -0.29, "Ca2": -0.3}, "initial_state_part_by_site_eV": {"Ca1": -1.14, "Ca2": -1.14}, "screening_part_by_site_eV": {"Ca1": 0.85, "Ca2": 0.84}, "counted_from": "the valence band's top", "reference_counted_from": "the Fermi level"}, "structure": {"cell": {"a": 6.649, "b": 9.413, "c": 6.669}, "sites": [["Ca", "4c", 0.002, 0.25, 0.0384], ["Ca", "8d", 0.2353, 0.0195, 0.7353], ["Ge", "4c", 0.4934, 0.25, -0.0011], ["O", "4a", 0, 0, 0]], "relaxed_in": "r²SCAN", "starting_structure": "a measured one from the Crystallography Open Database"}, "ground_state": {"method": "r²SCAN", "program": "our DFT code", "energy_above_hull_meV_per_atom": 0, "magnetic_order": "none"}, "notes_on_the_results": {"notes": ["The remaining notes are on the crystal's structure and ground state.", "In r²SCAN, a gap as narrow as this crystal's is often half the real one, or less."]}, "run_times": {"this_property": ["Our DFT code, r²SCAN DFPT permittivity and Born charges with their ground state (20 atoms, 90 k-points, 648-point k-mesh for the density and further k-points of its own for the field's response): 7.5 min on 16 vCPUs (AMD EPYC).", "pydefect, image-charge correction: 2 s on 4 vCPUs (AMD EPYC).", "Its runs, timed or not, include those on its reference."]}}